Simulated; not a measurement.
{"formula": "BaBi4O6Cl2", "space_group": "I4/mmm", "property": "relaxed structure and formation energy", "method": {"name": "r²SCAN+rVV10", "program": "dft", "known_error": "On layered crystals in our tests, it missed measured formation enthalpies by 0.08 eV per atom and volumes by 1.9% on average. Its competing phases and elements may have used any of our builds. Put on one zero, their energies agreed within 0.13 meV per atom in nine of ten, but about one magnetic run in fifty ended in another state."}, "notes": ["A learned potential took the relaxation's first steps, and DFT finished it. No distortion of lower symmetry was looked for, except any that an order of spins or orbitals brings, so the crystal may be unstable against one.", "The values with spin–orbit coupling rest on a further run, with no atom moved. All the others leave it out. In our tests on four compounds of Pb, formation energies lay 0.12 eV per atom below measured enthalpies on average without the coupling, and 0.03 below with it.", "The hull is built from a list of measured and predicted phases of these elements, in the same method. Most of those were relaxed by a learned potential and then loosely by DFT, which in a few left the potential's cell as it was.", "Without spin–orbit coupling, which lowers free atoms of Tl, Pb, Bi and Po, the cohesive energy is too high.", "A label such as Bi1 counts that element's sites, in the structure's order.", "The formation energy is relative to bcc Ba, rhombohedral Bi, O₂ molecules and Cl₂ molecules.", "Our list of phases has no other structure of this formula, so none was compared."], "caution": "Some of these results are doubtful; see the notes after them.", "structure": {"cell": {"a": 3.935, "c": 31.367}, "sites": [["Ba", "2a", 0, 0, 0], ["Bi", "4e", 0, 0, 0.2892], ["Bi", "4e", 0, 0, 0.4113], ["O", "4d", 0, 0.5, 0.25], ["O", "8g", 0, 0.5, 0.0588], ["Cl", "4e", 0, 0, 0.1674]], "relaxed_in": "r²SCAN+rVV10", "before_relaxation": {"source": "a calculated one from the Materials Project", "space_group": "I4/mmm", "cell": {"a": 3.998, "c": 32.963}, "sites": [["Ba", "2a", 0, 0, 0], ["Bi", "4e", 0, 0, 0.2875], ["Bi", "4e", 0, 0, 0.4145], ["O", "4d", 0, 0.5, 0.25], ["O", "8g", 0, 0.5, 0.0565], ["Cl", "4e", 0, 0, 0.1701]]}}, "values": {"formation_energy_eV_per_atom": -1.629, "energy_above_hull_meV_per_atom": 132, "cohesive_energy_eV_per_atom": 4.1, "band_gap_eV": 0.0, "states_at_fermi_level_per_eV_per_atom": null, "unenhanced_sommerfeld_coefficient_mJ_per_K2_per_mol_of_atoms": null, "density_g_per_cm3": 7.8, "volume_Å3_per_atom": 18.68, "magnetic_order": "none", "formation_energy_with_spin_orbit_eV_per_atom": -1.5, "band_gap_with_spin_orbit_eV": 0.0, "states_at_fermi_level_with_spin_orbit_per_eV_per_atom": null, "dimensions_of_bonding": 2, "is_polar": false, "nearest_neighbours_Å": {"Bi–O": 2.18, "Ba–O": 2.7, "Bi–Cl": 3.1}, "neighbours": {"Ba": "8 O at 2.70 Å [distorted BaO₈ cube]", "Bi1": "4 O at 2.32 Å and 4 Cl at 3.10 Å", "Bi2": "4 O at 2.18 Å [BiO₄, all to one side, with angles of 79 and 129°]", "O1": "4 Bi at 2.32 Å", "O2": "2 Bi at 2.18 Å (129° apart) and 2 Ba at 2.70 Å", "Cl": "4 Bi at 3.10 Å"}, "shortest_distances_of_other_pairs_Å": {"Bi–Bi": 3.71, "Ba–Ba": 3.93, "Ba–Bi": 3.93}, "lowest_mixture_of_other_formulas": [{"formula": "Bi3O4Cl", "space_group": "P4/mmm", "share_of_atoms": 0.615, "formation_energy_eV_per_atom": -1.422, "structure_is_by_analogy": true}, {"formula": "BaBiO2Cl", "space_group": "Cmcm", "share_of_atoms": 0.385, "formation_energy_eV_per_atom": -2.305, "structure_is_from": "the Materials Project"}], "energy_above_that_mixture_meV_per_atom": 132}, "notes_on_the_results": {"notes": ["Through its 8 O, Ba shares edges with 4 Ba and 8 Bi. Through its 4 O and 4 Cl, Bi1 shares faces with 4 Bi, edges with 4 Bi, and corners with 4 Bi. Through its 4 O, Bi2 shares edges with 4 Ba, and corners with 4 Bi (Bi–O–Bi 129°).", "The strongest bonds, judged by their lengths, form layers, and the shortest contact between those is Bi–Cl at 3.72 Å.", "The Bi₃O₄Cl in the mixture lies 11 meV per atom below a measured form, which is in space group C2/c (COD 8101670).", "No moments survive from a start with parallel spins.", "It has no gap, as the valence and conduction bands overlap, by at least 0.30 eV.", "With spin–orbit coupling it has no gap, as the valence and conduction bands overlap by at least 0.30 eV. Without it there is none, as they overlap by at least 0.30 eV. The two overlaps come from different k-points, so a change in them needn't all be the coupling's.", "Its bands, in r²SCAN+rVV10, touch or overlap only slightly, and that functional can close a real gap.", "No value is given for the states at the Fermi level or the Sommerfeld coefficient, since the states vary too steeply with energy there for an average to describe them."]}, "run_times": {"relaxation_and_ground_state": ["r²SCAN+rVV10 single point, 3 runs (13 atoms): from 5 s (81 k-points, light settings) to 8 s (49 k-points, spin-polarised) on 4 vCPUs (AMD EPYC 9R45), summing to 20 s.", "r²SCAN+rVV10 relaxation (13 atoms, 200 k-points, 7 steps): 35 s on 4 vCPUs (Intel Xeon 6975P-C).", "r²SCAN+rVV10 relaxation (13 atoms, 400 k-points, 4 steps): 28 s on 16 vCPUs (Intel Xeon).", "r²SCAN+rVV10 single point with band energies, 2 runs (13 atoms, 200 k-points): 16 s (bands at 7 k-points) and 55 s (bands at 119 k-points) on 4 vCPUs (Intel Xeon).", "r²SCAN+rVV10 single point with band energies (13 atoms, 200 k-points, bands at 289 k-points): 3 s on one H100 GPU.", "r²SCAN+rVV10 single point with density of states (13 atoms, 81 k-points, 648-point k-mesh for the density of states): 26 s on 4 vCPUs (Intel Xeon Platinum 8259CL).", "r²SCAN+rVV10+SOC single point with density of states (13 atoms, 81 k-points, 648-point k-mesh for the density of states): 65 s on 4 vCPUs (Intel Xeon 6975P-C).", "r²SCAN+rVV10+SOC single point with band energies (13 atoms, 81 k-points, bands at 8 k-points): 17 s on 4 vCPUs (AMD EPYC 9R45).", "Together these used 23 vCPU-minutes and 3 s of an H100."]}}